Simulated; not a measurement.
{"formula": "SeO2", "space_group": "Pmc2_1", "property": "electric field gradients and quadrupole couplings", "method": {"name": "r²SCAN+rVV10", "program": "dft", "known_error": "In our tests on 74 crystals, 83 quadrupole couplings of various elements lay typically 10% from the measured ones, and within 25% four times in five, though small ones can be far off."}, "notes": ["The gradients are for atoms at rest. Vzz is the tensor's principal value of largest size. A coupling is the size of eQVzz/h, for the isotope's tabulated quadrupole moment Q (Stone, IAEA, INDC(NDS)-0833, 2021). A site's number counts its element's sites in the structure's order.", "The remaining notes are on the crystal's structure and ground state.", "The gap in r²SCAN+rVV10 is typically 20 to 30% too narrow, by our tests."], "caution": "Some of these results are doubtful; see the notes after them.", "values": {"sites": {"Se1": {"Vzz_1e21_V_per_m2": -40.4, "asymmetry": 0.23}, "Se2": {"Vzz_1e21_V_per_m2": -40.3, "asymmetry": 0.24}, "O1": {"Vzz_1e21_V_per_m2": 13.7, "asymmetry": 0.24, "Vzz_axis": "towards a neighbouring Se", "isotope": "17O", "quadrupole_coupling_size_MHz": 8.46, "highest_NQR_line_MHz": 2.51}, "O2": {"Vzz_1e21_V_per_m2": 13.7, "asymmetry": 0.28, "Vzz_axis": "towards a neighbouring Se", "isotope": "17O", "quadrupole_coupling_size_MHz": 8.48, "highest_NQR_line_MHz": 2.5}, "O3": {"Vzz_1e21_V_per_m2": 14.8, "asymmetry": 0.94, "Vzz_axis": "at 27° to its shortest bond (to Se)", "isotope": "17O", "quadrupole_coupling_size_MHz": 9.15, "highest_NQR_line_MHz": 2.44}}}, "structure": {"cell": {"a": 5.082, "b": 4.488, "c": 7.329}, "sites": [["Se", "2a", 0, 0.1265, 0], ["Se", "2b", 0.5, 0.2542, 0.3788], ["O", "2a", 0, 0.268, 0.205], ["O", "2b", 0.5, 0.3907, 0.9222], ["O", "4c", 0.2506, 0.1493, 0.5427]], "relaxed_in": "r²SCAN+rVV10", "starting_structure": "a calculated one from the Materials Project"}, "ground_state": {"method": "r²SCAN+rVV10", "program": "dft", "energy_above_hull_meV_per_atom": 0, "magnetic_order": "none"}, "notes_on_the_results": {"notes": ["By Löwdin's projections, O1's p orbital along the axis of Vzz holds 1.40 electrons, and the two across it 1.76 each on average; O2's p orbital along the axis of Vzz holds 1.40 electrons, and the two across it 1.76 each on average; O3's p orbital along the axis of Vzz holds 1.34 electrons, and the two across it 1.76 each on average. These counts move charge from anions to cations, so they compare only between sites with like neighbours, and to about 0.03 electron. They can explain a change of tens of percent in a gradient, but no smaller one.", "Where the asymmetry is near 1, Vzz's sign and axis say little."]}, "run_times": {"this_property": ["r²SCAN+rVV10 single point with electric field gradients (12 atoms, 240 k-points): 11 s on 4 vCPUs (AMD EPYC).", "r²SCAN+rVV10 single point (12 atoms, 240 k-points): 29 s on 4 vCPUs (AMD EPYC).", "Together these used 2.7 vCPU-minutes."]}}